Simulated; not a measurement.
{"formula": "LaGaAl3", "space_group": "I4mm", "property": "Bader charges", "method": {"name": "r²SCAN, with Bader's analysis of the density", "program": "our DFT code", "known_error": "In our tests on over 100 crystals, our DFT code's and VASP's mean charges of an element differed by 0.01 e in the median, and by about 0.3 e at most, in perchlorates, where our DFT code's match a calculation with all the electrons."}, "notes": ["Sites are numbered by element in the order of the structure's list, and are given only where an element's atoms differ by 0.05 e or more.", "A Bader charge is not an oxidation state: in a salt it's usually smaller, and in an alloy it also counts how the atoms share the space.", "Our own script averages the atoms' charges, and gives any maximum of the density on a bond between two like atoms of a non-metal or metalloid to those atoms.", "Electrons between the atoms, as in an electride, count as an atom's unless the density has a maximum there."], "structure": {"cell": {"a": 4.316, "c": 11.116}, "sites": [["La", "2a", 0, 0, 0], ["Ga", "2a", 0, 0, 0.3875], ["Al", "2a", 0, 0, 0.6158], ["Al", "4b", 0, 0.5, 0.2527]], "relaxed_in": "r²SCAN", "starting_structure": "a calculated one from the Alexandria database"}, "values": {"mean_charges_e": {"La": 1.34, "Ga": -1.99, "Al": 0.21}, "charges_of_unlike_sites_e": {"Al1": -0.33, "Al2": 0.48}, "mean_basin_volumes_Å3": {"La": 23.6, "Ga": 28.2, "Al": 17.2}}, "ground_state": {"method": "r²SCAN", "program": "our DFT code", "energy_above_hull_meV_per_atom": 0, "magnetic_order": "none"}, "run_times": {"this_property": ["Our DFT code, r²SCAN single point with Bader charges (5 atoms, 864 k-points): 13 s on 4 vCPUs (AMD EPYC)."]}}